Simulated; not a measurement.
{"formula": "SrCaPd2Ga4", "space_group": "Amm2", "property": "electric field gradients and quadrupole couplings", "method": {"name": "r²SCAN", "program": "our DFT code", "known_error": "In our tests on 74 crystals, 83 quadrupole couplings of various elements lay typically 10% from the measured ones, and within 25% four times in five, though small ones can be far off."}, "notes": ["The gradients are for atoms at rest. Vzz is the tensor's principal value of largest size. A coupling is the size of eQVzz/h, for the isotope's tabulated quadrupole moment Q (Stone, IAEA, INDC(NDS)-0833, 2021). A site's number counts its element's sites in the structure's order."], "caution": "Some of these results are doubtful; see the notes after them.", "structure": {"cell": {"a": 7.235, "b": 4.248, "c": 10.699}, "sites": [["Sr", "2a", 0, 0, 0], ["Ca", "2b", 0.5, 0, 0.1183], ["Pd", "2a", 0, 0, 0.2762], ["Pd", "2b", 0.5, 0, 0.8421], ["Ga", "4c", 0.1964, 0, 0.7183], ["Ga", "4c", 0.312, 0, 0.3964]], "relaxed_in": "r²SCAN", "starting_structure": "a calculated one from the Open Quantum Materials Database"}, "values": {"sites": {"Sr": {"Vzz_1e21_V_per_m2": 5.26, "asymmetry": 0.76, "isotope": "87Sr", "quadrupole_coupling_size_MHz": 38.8, "highest_NQR_line_MHz": 6.15}, "Ca": {"Vzz_1e21_V_per_m2": 2.65, "asymmetry": 0.95, "isotope": "43Ca", "quadrupole_coupling_size_MHz": 2.61, "highest_NQR_line_MHz": 0.506}, "Pd1": {"Vzz_1e21_V_per_m2": 8.06, "asymmetry": 0.2, "isotope": "105Pd", "quadrupole_coupling_size_MHz": 129, "highest_NQR_line_MHz": 38.3}, "Pd2": {"Vzz_1e21_V_per_m2": 6.14, "asymmetry": 0.71, "isotope": "105Pd", "quadrupole_coupling_size_MHz": 98.0, "highest_NQR_line_MHz": 27.2}, "Ga1": {"Vzz_1e21_V_per_m2": 6.1, "asymmetry": 0.22, "Vzz_axis": "at 64° to its shortest bond (to Pd)", "isotope": "69Ga", "quadrupole_coupling_size_MHz": 25.2, "highest_NQR_line_MHz": 12.7}, "Ga2": {"Vzz_1e21_V_per_m2": 7.19, "asymmetry": 0.04, "Vzz_axis": "along c", "isotope": "69Ga", "quadrupole_coupling_size_MHz": 29.7, "highest_NQR_line_MHz": 14.9}}}, "ground_state": {"method": "r²SCAN", "program": "our DFT code", "energy_above_hull_meV_per_atom": 41, "magnetic_order": "none"}, "notes_on_the_results": {"notes": ["By Löwdin's projections, Ga1's p orbital along the axis of Vzz holds 0.67 electrons, and the two across it 0.76 each on average; Ga2's p orbital along the axis of Vzz holds 0.68 electrons, and the two across it 0.77 each on average. These counts move charge from anions to cations, so they compare only between sites with like neighbours, and to about 0.03 electron. In our tests an imbalance of under 0.2 electron followed the gradient poorly.", "The gradient at Pd1 and Pd2 is what is left of large parts that cancel. In our repeats of gradients over 0.3 × 10²¹ V/m² that passed our other checks, our DFT code's and VASP's sizes differed by over a quarter at 3 of 36 sites of Pd and 12 of 55 of Pt.", "At Sr, Ca, Pd1 and Pd2, a coarser mesh of k-points may change the gradient by up to a quarter, or by 0.04 × 10²¹ V/m² where it is small.", "Where the asymmetry is near 1, Vzz's sign and axis say little."]}, "run_times": {"this_property": ["Our DFT code, r²SCAN single point with electric field gradients, 2 runs (8 atoms): 31 s (1,344 k-points) and 50 s (2,520 k-points) on 16 vCPUs (Intel Xeon).", "Our DFT code, r²SCAN single point (8 atoms, 540 k-points): 29 s on 4 vCPUs (AMD EPYC).", "Together these used 24 vCPU-minutes."]}}